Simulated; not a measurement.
{"formula": "Ru2VGe", "space_group": "Fm-3m", "property": "relaxed structure and ground state", "method": {"name": "SCAN", "program": "VASP 6.6.1", "in_general": "The crystal is relaxed with density functional theory in VASP, a plane-wave PAW code, using SCAN, a meta-GGA functional, with spin. DFT starts from a learned potential's guess (PET-MAD or PET-OMat) where that lies near the starting structure, and from the starting structure too where the guess goes far. A few collinear magnetic orders are tried wherever a moment survives, and the relaxation keeps the starting symmetry unless such an order lowers it. All this is at 0 K, for perfectly ordered crystals, without zero-point energy, spin–orbit coupling, a Hubbard U or long-range dispersion forces. VASP gives the energies, forces and stresses, and our own optimiser moves the atoms and the cell, with the stress corrected for the finite cutoff."}, "structure": {"cell": {"a": 5.963}, "sites": [["Ru", "8c", 0.25, 0.25, 0.25], ["V", "4a", 0, 0, 0], ["Ge", "4b", 0.5, 0.5, 0.5]], "relaxed_in": "SCAN", "starting_structure": "a calculated one from the Materials Project", "before_relaxation": {"space_group": "Fm-3m", "cell": {"a": 5.99}, "sites": [["Ru", "8c", 0.25, 0.25, 0.25], ["V", "4a", 0, 0, 0], ["Ge", "4b", 0.5, 0.5, 0.5]]}}, "values": {"volume_Å3_per_atom": 13.25, "density_g_per_cm3": 10.2, "formation_energy_eV_per_atom": -0.496, "band_gap_eV": 0.0, "magnetic_order": "antiferromagnetic", "net_spin_moment_μB_per_formula_unit": 0.0, "largest_atomic_spin_moment_μB": 0.97}, "notes_on_the_results": {"notes": ["Relaxed Ru₂VGe: space group Fm-3m, 4 atoms in the primitive cell, 13.25 Å³ per atom, 10.20 g/cm³", "Neighbours: Ru has 4 Ge at 2.58 Å, 4 V at 2.58 Å and 6 Ru at 2.98 Å. V has 8 Ru at 2.58 Å and 6 Ge at 2.98 Å. Ge has 8 Ru at 2.58 Å and 6 V at 2.98 Å.", "Formation energy: −0.496 eV per atom, from hcp Ru (space group P6_3/mmc), bcc V (space group Im-3m, ferromagnetic in SCAN, unlike the real metal) and Ge (space group Fd-3m).", "Magnetism: undecided, since the lowest states are too close to rank with confidence. One has a net moment of 1.0 μB per formula unit, and the results here are for another, which is antiferromagnetic, with no net moment. Spins are opposed in 2/3 of the V–V pairs at 4.22 Å and in none at 5.96 Å. The spins form alternating (100) layers, 3.0 Å apart. The moments within atomic spheres, whose radii are about 0.4 of each atom's shortest bond and so grow with it, are V ±0.97 μB.", "This is the lowest state found from five collinear starts. On the structure relaxed from parallel spins, rougher runs with fewer k-points give the states these energies in meV per V, by the share of V–V pairs that are opposed: this order (2/3 at 4.21 Å and none at 5.96 Å), −8.5; parallel, 0; 2/3 at 4.21 Å and 1/3 at 5.96 Å, +7.6; half at 4.21 Å and all at 5.96 Å, +49. With each relaxed and with the full k-points, this state lies 5.8 meV per V below parallel spins. The list leaves out the state without moments, which lies at +232.", "Band gap (SCAN): none, so it is a metal. The density of states at the Fermi level, averaged over about 0.1 eV, is 0.31 per eV per atom."]}, "run_times": {"this_calculation": ["The learned potential PET-OMat, first guess at the structure, which DFT may not use (4 atoms): 8 s on 4 vCPUs (Intel Xeon).", "VASP, SCAN single point, 7 runs (light settings): from 67 s (4 atoms, 432 k-points) to 12 min (8 atoms, 216 k-points, spin-polarised) on 4 vCPUs (AMD EPYC), summing to 43 min.", "VASP, SCAN single point, 2 runs (spin-polarised): 15 min (16 atoms, 128 k-points, light settings) and 19 min (8 atoms, 1,372 k-points) on 16 vCPUs.", "The learned potential PET-OMat, finite-difference Hessian to precondition DFT's relaxation, 3 runs: from 7 s to 8 s (both of those: 4 atoms) on 4 vCPUs, summing to 22 s.", "VASP, SCAN relaxation, 3 runs (4 atoms, spin-polarised, 3 steps): from 5.6 min (7×7×7 k-mesh) to 13 min (14×14×14 k-mesh) on 16 vCPUs, summing to 28 min.", "VASP, SCAN relaxation (8 atoms, 1,372 k-points, spin-polarised, 4 steps): 30 min on 32 vCPUs (AMD EPYC).", "VASP, SCAN single point with band energies (8 atoms, 1,372 k-points, bands at 123 k-points, spin-polarised): 28 min on 16 vCPUs (AMD EPYC).", "Together these used 43 vCPU-hours."]}}